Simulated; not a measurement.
{"formula": "Zr2Co2Ir2ZnAl", "space_group": "P-4m2", "property": "magnetic ground state among collinear orders", "method": {"name": "r²SCAN", "program": "dft", "known_error": "On metals of V to Ni other than oxides and halides in our tests, it told rightly whether a magnet has a net moment or is an antiferromagnet in 82 of 96, made strong magnets' net moments 14% too large on average, and gave moments to 13 of 22 that have no magnetic order. Its competing phases and elements may have used any of our builds. Put on one zero, their energies agreed within 0.13 meV per atom in nine of ten, but about one magnetic run in fifty ended in another state."}, "notes": ["The moments are spins alone, and a site's is that within a sphere whose radius is about 0.4 of its atom's shortest bond.", "The values with spin–orbit coupling rest on a further run, with no atom moved and the spins started along c. All the others leave it out.", "r²SCAN puts the magnetic metals Cr, Fe and Co too low in energy beside many of their compounds, so one that has been made can seem unstable, most of all where that element is among its competing phases.", "Plain r²SCAN's moments in the antiferromagnetic metals that we tested were about right where the measured ones are large, but 1 to 2 μB too high where those are about 2 μB or less. Plain r²SCAN also gives moments, small or large, to many metals that have no magnetic order."], "caution": "Some of these results are doubtful; see the notes after them.", "values": {"magnetic_order": "antiferromagnetic", "kind_of_order_is_decided_in_this_method": true, "net_moment_μB_per_formula_unit": 0.0, "site_moments_μB": {"Co": [1.37, -1.37], "Ir": [0.11, -0.11]}, "with_spin_orbit": {"sizes_of_spin_moments_μB": {"Co": 1.35}}, "without_it_on_the_same_k_points": {"sizes_of_spin_moments_μB": {"Co": 1.35}}, "list_of_orders": [{"order": "the ground state's order (spins opposed in 2/3 of the Co–Co pairs at 4.39 Å and none at 6.21 Å)", "energy_meV_per_magnetic_atom": -51}, {"order": "spins opposed in 2/3 of the Co–Co pairs at 4.39 Å and 1/3 at 6.21 Å", "energy_meV_per_magnetic_atom": -21}, {"order": "spins opposed in 1/3 of the Co–Co pairs at 4.39 Å and 1/3 at 6.21 Å", "energy_meV_per_magnetic_atom": -2.3}, {"order": "parallel spins", "energy_meV_per_magnetic_atom": 0}]}, "structure": {"cell": {"a": 4.392, "c": 6.231}, "sites": [["Zr", "1a", 0, 0, 0], ["Zr", "1c", 0.5, 0.5, 0.5], ["Co", "2g", 0, 0.5, 0.2513], ["Ir", "2g", 0, 0.5, 0.744], ["Zn", "1b", 0.5, 0.5, 0], ["Al", "1d", 0, 0, 0.5]], "relaxed_in": "r²SCAN", "starting_structure": "a calculated one from the Open Quantum Materials Database"}, "ground_state": {"method": "r²SCAN", "program": "dft", "energy_above_hull_meV_per_atom": 53}, "notes_on_the_results": {"notes": ["By their coarse meshes of k-points, the list's energies can be several meV off.", "Spins are opposed in 3/4 of the Co–Co pairs at 4.39 Å and in half at 4.41 Å. The spins form alternating (110) layers, 3.1 Å apart.", "This is the lowest state found from nine collinear starts. The list's distances and energies, per Co, are from rougher runs with fewer k-points, on the structure relaxed from parallel spins. With the two compared states relaxed and with the full k-points, this state lies 52 meV per Co below parallel spins. The list leaves out further states, from −45 up."]}}